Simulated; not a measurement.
{"formula": "TbAuIn", "space_group": "P-62m", "property": "surface energy and work function", "of": {"face": "(0 0 0 1)", "terminations": ["Tb3Au, with Au2In3 at 1.97 Å beneath it as cut", "Au2In3, with Tb3Au at 1.97 Å beneath it as cut"]}, "method": {"name": "r²SCAN on a slab", "program": "our DFT code", "known_error": "In our r²SCAN tests, work functions were 0.2 eV too low on average and up to 0.7 (37 faces of 16 crystals), and five elements' mean surface energies within 21% of measurement; compounds' are untested."}, "notes": ["The surface stress is rough: in our test on one face of a metal, it went from 0.8 to 1.9 N/m with the mesh and the thickness.", "The cut breaks 17.3 Tb–In (3.26 to 3.38 Å), 11.5 Tb–Au (3.07 Å) and 5.8 Au–In (2.83 Å) bonds per nm², for the two new faces together.", "The slab's two sides differ, so its energy and stress are their means, and any pair of numbers is in the order of the terminations.", "The slab is bare and stoichiometric. A learned potential (PET-OMat) chose its cut and starting positions, from which r²SCAN relaxed it, with its middle held. A reconstruction may have been missed, and no other thickness was tried.", "The values leave out spin–orbit coupling.", "The remaining notes are on the crystal's structure and ground state.", "Tb is calculated as trivalent, with its 4f electrons held in the core, so their moment and levels are left out. Its PAW file is pslibrary's, regenerated with an added f projector that was set by agreement with VASP.", "The ground state's values with spin–orbit coupling are our DFT code's without it, plus the changes that VASP finds in r²SCAN, since our DFT code can't add it with our PAW files that hold 4f electrons in the core."], "caution": "The crystal's structure or ground state is in some doubt; see the notes after the results.", "values": {"mean_surface_energy_J_per_m2": 1.28, "work_function_eV": [3.11, 4.36], "mean_tensile_surface_stress_averaged_over_directions_N_per_m": 1.2, "outer_atoms_move_out_from_slab_middle_A": [{"Tb": -0.12, "Au": 0.01}, {"Au": -0.19, "In": 0.13}]}, "structure": {"cell": {"a": 7.758, "c": 3.938}, "sites": [["Tb", "3f", 0.4038, 0, 0], ["Au", "1a", 0, 0, 0], ["Au", "2d", "1/3", "2/3", 0.5], ["In", "3g", 0.7386, 0, 0.5]], "relaxed_in": "r²SCAN", "starting_structure": "a measured one from the Crystallography Open Database", "slab": {"atoms": 27, "thickness_A": 11.8, "surface_cell": {"a": 7.76, "b": 7.76, "gamma": 120.0}}}, "ground_state": {"method": "r²SCAN", "program": "our DFT code", "energy_above_hull_meV_per_atom": 0, "magnetic_order_without_4f_moments": "none"}, "notes_on_the_results": {"notes": ["The remaining notes are on the crystal's structure and ground state.", "Learned potentials relaxed some other structures of this formula and put them higher, and DFT didn't calculate them, so one may still be lower."]}, "run_times": {"this_property": ["The learned potential PET-OMat, first guess at the structure, which DFT may not use (9 atoms): 9 s on 4 vCPUs (AMD EPYC).", "The learned potential PET-OMat, screening and relaxations of candidate slabs, 3 runs (at most 112 atoms): from 26 s (1 face) to 3.8 min (11 faces) on 16 vCPUs, summing to 4.8 min.", "Our DFT code, r²SCAN relaxation in a fixed cell, 4 runs (cell with vacuum): from 29 s (27 atoms, 25 k-points, 5 steps) to 87 s (36 atoms, 30 k-points, 6 steps) on 16 vCPUs (AMD EPYC), summing to 4.0 min.", "Our DFT code, r²SCAN single point, 5 runs: from 33 s (27 atoms, 49 k-points, cell with vacuum) to 88 s (36 atoms, 49 k-points, cell with vacuum) on 16 vCPUs (AMD EPYC), summing to 5.0 min.", "Our DFT code, r²SCAN single point, 3 runs (9 atoms): from 37 s (833 k-points) to 2.6 min (1,176 k-points) on 4 vCPUs (AMD EPYC), summing to 5.4 min.", "Together these used 4.0 vCPU-hours.", "These runs were for 4 cuts of its faces together."]}}